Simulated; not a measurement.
{"formula": "BaNi3(CO3)4", "space_group": "R32", "property": "altermagnetism and spin splitting", "method": {"name": "r²SCAN+U (U = 2.4 eV on Ni)", "program": "dft", "known_error": "Its classing of a given order agreed with a second analysis for all 137 antiferromagnets in our tests, so it is as sure as the calculated order and structure."}, "notes": ["The remaining notes are on the crystal's structure and ground state.", "In our tests on oxides of divalent Mn or Ni, the gap in r²SCAN with a U was mostly too narrow, by up to 1.8 eV.", "r²SCAN+U can choose the wrong magnetic order, or give one to a crystal that really has none."], "values": {"is_altermagnet": false, "largest_spin_moment_within_a_sphere_μB": 1.73}, "structure": {"cell": {"a": 9.6, "c": 8.046}, "sites": [["Ba", "3a", 0, 0, 0], ["Ni", "9d", 0.5484, 0, 0], ["C", "3b", 0, 0, 0.5], ["C", "9e", 0.4496, 0, 0.5], ["O", "9e", 0.5863, 0, 0.5], ["O", "9e", 0.8652, 0, 0.5], ["O", "18f", 0.0115, 0.2146, 0.2013]], "relaxed_in": "r²SCAN+U (U = 2.4 eV on Ni)", "starting_structure": "a calculated one from the Alexandria database"}, "ground_state": {"method": "r²SCAN+U", "program": "dft", "energy_above_hull_meV_per_atom": 66, "magnetic_order": "antiferromagnetic"}, "notes_on_the_results": {"notes": ["In the calculated order, spins are opposed in all of the Ni–Ni pairs at 3.33 Å and in all at 4.47 Å. The real crystal's pattern can be another.", "It isn't an altermagnet, since a translation takes one spin's atoms to the other's, which makes the two spins' bands the same at every k-point. None of the orders that were searched is one."]}}